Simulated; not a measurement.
{"formula": "MoRu4Ga3", "space_group": "I4/mmm", "property": "Mössbauer parameters", "of": {"nucleus": "99Ru"}, "method": {"name": "r²SCAN", "program": "dft", "known_error": "In our tests its isomer shifts missed 11 measured ones by 0.06 mm/s on average, of a range of 1.9."}, "notes": ["The parameters are for atoms at rest. Velocities are for the γ ray of 89.4 keV. The coupling is eQVzz, for the excited level's tabulated quadrupole moment Q of +231 mb (Stone, IAEA, INDC(NDS)-0833, 2021).", "The isomer shift is against Ru metal, from the density at the nucleus by a straight line that is fitted to the measured shifts of 11 sites. Four of those are complex ions, which we calculated in salts of our own choice. We haven't compared this nucleus's calculated couplings with measured ones."], "values": {"sites": {"Ru": {"isomer_shift_mm_per_s": -0.47, "quadrupole_coupling_mm_per_s": 0.19, "Vzz_1e21_V_per_m2": 2.43, "asymmetry": 0.73, "Vzz_axis": "at right angles to c"}}}, "structure": {"cell": {"a": 4.278, "c": 12.048}, "sites": [["Mo", "2a", 0, 0, 0], ["Ru", "8g", 0, 0.5, 0.1263], ["Ga", "2b", 0, 0, 0.5], ["Ga", "4e", 0, 0, 0.2507]], "relaxed_in": "r²SCAN", "starting_structure": "a calculated one from the Alexandria database"}, "ground_state": {"method": "r²SCAN", "program": "dft", "energy_above_hull_meV_per_atom": 0, "magnetic_order": "none"}, "notes_on_the_results": {"notes": ["By Löwdin's projections, Ru's d orbitals hold 7.46 electrons, and dxy + dx²−y² − (dxz + dyz)/2 − dz² is +0.12, with z along the axis of Vzz. These counts move charge from anions to cations, so they compare only between sites with like neighbours, and to about 0.03 electron. A positive imbalance makes Vzz more positive, but uneven p orbitals, which aren't counted, often outweigh it."]}, "run_times": {"this_property": ["r²SCAN single point with electric field gradients (8 atoms, 4,000 k-points): 19 s on 16 vCPUs (AMD EPYC).", "r²SCAN single point with electric field gradients (8 atoms, 1,728 k-points): 34 s on 4 vCPUs (AMD EPYC).", "r²SCAN single point (8 atoms, 800 k-points): 18 s on 4 vCPUs (AMD EPYC).", "Together these used 8.5 vCPU-minutes."]}}